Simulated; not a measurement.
{"formula": "Mg2Mn(PO4)2", "space_group": "P2_1/c", "property": "magnetocrystalline anisotropy and orbital moments", "method": {"name": "r²SCAN with spin–orbit coupling, in the projected form, by second variation, without the spins' canting", "program": "dft", "known_error": "On insulators with first-row d³ or high-spin d⁵ ions in our tests, it missed the measured anisotropy by up to 0.35 meV per magnetic atom. On eight of those in the DFT code, second variation missed by up to 0.13 meV, which was half of that crystal's measured value, and gave the wrong sign for one with a tiny anisotropy. r²SCAN has no unique form for spins that can tilt. On 60 random magnets with small cells, in the DFT code but with older PAW data and coarser k-meshes, the spin–orbit part in its multicollinear form, which we trust less, differed from the projected form's by a median of 21%, and had the other sign for 6."}, "notes": ["Spin–orbit coupling is added to the collinear state by second variation. In r²SCAN the spin moments within atomic spheres are Mn ±4.24 μB. This calculation leaves out the U, so its moments and gap differ from the ground state's. Without spin–orbit coupling, and on a rough k-mesh, the gap is about 3.5 eV.", "The anisotropy is for 0 K, and includes the dipolar energy.", "The remaining notes are on the crystal's structure and ground state.", "In our tests on oxides of divalent Mn or Ni, the gap in r²SCAN with a U was mostly too narrow, by up to 1.8 eV.", "r²SCAN+U can choose the wrong magnetic order, or give one to a crystal that really has none."], "caution": "Some of these results are doubtful; see the notes after them.", "values": {"anisotropy_constant_MJ_per_m3": 0.028, "anisotropy_energy_meV_per_magnetic_atom": 0.029, "easy_axis": "[1 0 −0.27]", "hard_axis": "b", "direction_is_clear_of_the_known_error": false}, "structure": {"cell": {"a": 5.096, "b": 8.413, "c": 8.976, "beta": 121.08}, "sites": [["Mg", "4e", 0.0126, 0.1406, 0.6071], ["Mn", "2a", 0, 0, 0], ["P", "4e", 0.3298, 0.6986, 0.2974], ["O", "4e", 0.1705, 0.6372, 0.7379], ["O", "4e", 0.1783, 0.5791, 0.1449], ["O", "4e", 0.2714, 0.6524, 0.4435], ["O", "4e", 0.3277, 0.2067, 0.1371]], "relaxed_in": "r²SCAN+U (U = 1.7 eV on Mn)", "starting_structure": "a calculated one from the Materials Project"}, "ground_state": {"method": "r²SCAN+U", "program": "dft", "energy_above_hull_meV_per_atom": 4, "magnetic_order": "antiferromagnetic"}, "notes_on_the_results": {"notes": ["In the calculated order, spins are parallel out to 5.10 Å, and opposed in all of the Mn–Mn pairs at 6.15 Å and in all at 6.34 Å. The real crystal's pattern can be another.", "The easiest direction comes out as [1 0 −0.27]. Spins along [1 0 0.72] cost 0.0293 meV per magnetic atom more, and along b, the hardest, 0.0323. The barrier between the first two is K = 0.0285 MJ/m³. K is less than semilocal functionals usually miss by in an insulator, so which direction is easier isn't settled.", "In meV per magnetic atom, the energy along [1 0 0.72] less that along [1 0 −0.27] is made of +0.0038 from spin–orbit coupling in second variation and +0.0254 from the dipolar fields between the atoms (without a sample's shape). Half the change in each element's spin–orbit energy is Mg +0.0000, Mn +0.0033, P +0.0005, O +0.0001. That splits what two elements cause together equally between them, and would add up to the first part if second order were exact.", "Orbital moments projected on orthogonalised (Löwdin) atomic orbitals are all under 0.002 μB.", "The dipolar part is summed over the spin density of the run without spin–orbit coupling. It leaves out each atom's field on itself, taking an atom to be all the points that lie nearest to it. With touching spheres as the atoms, it would be +0.0239 meV per magnetic atom, in place of +0.0254.", "In its projected form, r²SCAN sees the spin density only along the direction that is being tested, so a tilt of the spins away from that direction has no exchange field. Symmetry lets the spins cant when they lie along some of these directions. The projected form leaves out the energy of that canting, which can exceed the whole anisotropy, and reverse its sign. Second variation in the multicollinear form, which includes canting but can also give an ion a false anisotropy, above all one of spin ½, would make the whole energy along [1 0 0.72] less that along [1 0 −0.27] +0.0372 meV per magnetic atom, in place of +0.0293.", "The finest k-mesh has 288 points, with a smearing of 0.05 eV. The directions are compared by their free energies at that smearing. The PAW data and the cutoff, of 594 eV, are the defaults of the DFT code.", "The remaining notes are on the crystal's structure and ground state.", "In rougher runs, whose k-points may differ, another magnetic order has nearly the lowest one's energy, and a gap in r²SCAN+U that is about 0.3 eV narrower."]}, "run_times": {"this_property": ["r²SCAN single point (26 atoms, 36 k-points, spin-polarised): 32 s on 4 vCPUs (Intel Xeon).", "NumPy and SciPy, dipolar sum over the spin density: 20 s on 4 vCPUs (Intel Xeon).", "r²SCAN single point with force-theorem magnetic anisotropy, continued from the converged state, 2 runs (26 atoms, 36 k-points, 288-point k-mesh for the non-self-consistent bands, spin-polarised): 5.4 to 6.1 min each on 4 vCPUs (Intel Xeon).", "Together these used 49 vCPU-minutes."]}}